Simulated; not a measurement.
{"formula": "Mg2Si2As3P", "space_group": "C2", "property": "phonon spectrum", "method": {"name": "harmonic phonons by finite displacements in r²SCAN", "program": "The DFT code for the forces and phonopy 4.13 for the dynamical matrices, with our own scripts for the force constants, their interpolation and the sums", "known_error": "In our tests of r²SCAN on insulators without moments, the highest optical frequency at Γ, without any longitudinal shift, was typically 1.3% from the measured one (91 crystals) and the entropy at 298 K 1.2% (62), with nine in ten within about 6 and 4%, but one soft polar mode was 30% too low. Those tests had phonopy's usual interpolation, and not this one, which hasn't been tested against measurement. It's least sure for the softest sound waves, which it can make too stiff or too soft, and so for the displacements, above all in layers, chains or molecules."}, "notes": ["The force constants are from frozen waves at 6 distinct wavevectors, on a superlattice that is at least 11 Å across.", "The LO–TO splitting is from Born charges and ε∞ found by perturbation theory with r²SCAN.", "The optical frequencies at Γ are without the shift of the longitudinal modes.", "The sums over the modes are given whether or not the crystal survives to each temperature, and leave out anharmonicity and thermal expansion.", "An instability between the calculated wavevectors could be missed, as could a weak one to a uniform strain.", "The Debye temperature is that of a Debye spectrum with the same mean frequency, and can lie far from the usual one, which rests on the sound waves.", "Wavevectors q are in the reciprocal axes of the conventional cell.", "The remaining notes are on the crystal's structure and ground state.", "The gap in r²SCAN is typically 20 to 30% too narrow, by our tests."], "values": {"has_imaginary_modes": false, "highest_frequency_cm-1": 475, "optical_frequencies_at_gamma_cm-1": [93, 94, 134, 140, 150, 158, 200, 224, 256, 268, 280, 285, 291, 322, 323, 370, 382, 392, 393, 438, 452], "highest_longitudinal_frequency_at_gamma_cm-1": 475, "frequencies_at_zone_boundary_cm-1": {"q = (1, 0, 1/2)": [62, 80, 94, 101, 120, 129, 146, 148, 158, 181, 218, 224, 258, 267, 292, 308, 327, 330, 370, 374, 387, 419, 439, 474], "q = (1/2, 1/2, 0)": [65, 80, 93, 103, 118, 126, 134, 158, 165, 177, 199, 239, 260, 264, 293, 303, 326, 336, 370, 381, 399, 404, 451, 457], "q = (1/2, 1/2, 1/2)": [70, 72, 74, 84, 93, 104, 128, 141, 181, 206, 228, 249, 270, 280, 294, 295, 323, 328, 377, 389, 395, 407, 441, 460], "q = (1, 0, 0)": [71, 78, 91, 95, 104, 111, 111, 114, 146, 174, 240, 245, 272, 281, 284, 301, 322, 337, 376, 384, 394, 433, 459, 461], "q = (0, 0, 1/2)": [72, 81, 94, 96, 118, 126, 143, 150, 158, 166, 206, 250, 257, 266, 293, 307, 328, 330, 380, 382, 388, 413, 435, 463]}, "dispersion_cm-1": {"(ζ, 0, 0)": {"ζ = 0": [0, 0, 0, 93, 94, 134, 140, 150, 158, 200, 224, 256, 277, 280, 285, 291, 322, 327, 382, 383, 393, 397, 438, 460], "ζ = 1/4*": [28, 28, 39, 92, 94, 130, 136, 145, 154, 202, 227, 252, 276, 282, 284, 295, 323, 329, 380, 384, 393, 402, 440, 460], "ζ = 1/2*": [53, 54, 74, 89, 93, 120, 126, 134, 143, 201, 233, 245, 273, 282, 284, 299, 323, 333, 378, 384, 393, 415, 447, 461], "ζ = 3/4*": [68, 73, 86, 91, 101, 115, 116, 121, 136, 188, 238, 244, 272, 282, 284, 301, 322, 336, 377, 384, 394, 428, 455, 461], "ζ = 1": [71, 78, 91, 95, 104, 111, 111, 114, 146, 174, 240, 245, 272, 281, 284, 301, 322, 337, 376, 384, 394, 433, 459, 461]}, "(0, ζ, 0)": {"ζ = 0": [0, 0, 0, 93, 94, 134, 140, 150, 158, 200, 224, 256, 268, 283, 285, 300, 323, 325, 370, 384, 392, 401, 452, 457], "ζ = 1/4*": [46, 49, 78, 89, 101, 125, 140, 151, 159, 190, 220, 248, 265, 274, 292, 301, 326, 329, 369, 384, 394, 400, 452, 456], "ζ = 1/2*": [71, 79, 83, 99, 123, 127, 136, 149, 167, 175, 207, 236, 262, 264, 296, 301, 327, 338, 370, 384, 393, 406, 453, 456], "ζ = 3/4*": [72, 85, 89, 98, 101, 114, 123, 130, 166, 176, 223, 236, 269, 272, 291, 302, 324, 340, 377, 385, 390, 422, 457, 458], "ζ = 1": [71, 78, 91, 95, 104, 111, 111, 114, 146, 174, 240, 245, 272, 281, 284, 301, 322, 337, 376, 384, 394, 433, 459, 461]}, "(0, 0, ζ)": {"ζ = 0": [0, 0, 0, 93, 94, 134, 140, 150, 158, 200, 224, 256, 268, 280, 291, 291, 322, 329, 379, 382, 393, 405, 438, 460], "ζ = 1/8*": [24, 29, 46, 93, 98, 129, 139, 148, 159, 198, 223, 255, 265, 279, 291, 296, 324, 329, 379, 384, 392, 406, 437, 461], "ζ = 1/4*": [46, 55, 85, 94, 104, 122, 133, 145, 157, 190, 219, 253, 261, 274, 291, 302, 326, 329, 379, 386, 388, 407, 436, 462], "ζ = 3/8*": [63, 75, 87, 104, 118, 127, 131, 145, 153, 179, 211, 251, 258, 268, 292, 306, 328, 330, 379, 384, 387, 411, 435, 463], "ζ = 1/2": [72, 81, 94, 96, 118, 126, 143, 150, 158, 166, 206, 250, 257, 266, 293, 307, 328, 330, 380, 382, 388, 413, 435, 463]}}, "density_of_states": {"bin_width_cm-1": 25, "percent_of_modes": [0, 1, 6, 11, 9, 7, 3, 4, 4, 4, 7, 6, 6, 6, 2, 11, 4, 3, 5]}, "mean_frequency_cm-1": 245, "mean_frequency_by_element_cm-1": {"Mg": 242, "Si": 341, "As": 169, "P": 288}, "debye_temperature_of_the_mean_frequency_K": 470, "widest_gap_cm-1": 28, "branch_groups": [{"branches": 16, "range_cm-1": [0, 310], "kinetic_energy_percent": {"As": 51, "Mg": 31}}, {"branches": 2, "range_cm-1": [322, 340], "kinetic_energy_percent": {"Mg": 49, "P": 34}}, {"branches": 6, "range_cm-1": [368, 475], "kinetic_energy_percent": {"Si": 73, "P": 14, "As": 12}}], "zero_point_energy_meV_per_atom": 45.6, "vibrational_free_energy_meV_per_atom": {"50 K": 45, "100 K": 43, "200 K": 29, "298 K": 6, "600 K": -105, "1000 K": -310}, "vibrational_entropy_J_per_K_mol_atoms": {"50 K": 2.4, "100 K": 7.9, "200 K": 18.4, "298 K": 26.6, "600 K": 42.8, "1000 K": 55.2}, "isochoric_heat_capacity_J_per_K_mol_atoms": {"50 K": 4.9, "100 K": 11.3, "200 K": 18.9, "298 K": 21.8, "600 K": 24.1, "1000 K": 24.6}, "isochoric_specific_heat_at_298_K_J_per_g_K": 0.483, "mean_on_site_force_constant_N_per_m": {"Mg": 95, "Si": 216, "As": 167, "P": 180}, "rms_displacement_along_one_axis_at_298_K_Å": {"Mg": 0.112, "Si": 0.086, "As": 0.092, "P": 0.091}, "rms_displacement_along_one_axis_at_0_K_Å": {"Mg": 0.06, "Si": 0.049, "As": 0.043, "P": 0.05}, "rms_displacement_by_axis_at_298_K_Å": {"Mg": {"a": 0.12, "b": 0.106, "c": 0.105}, "Si": {"a": 0.085, "b": 0.087, "c": 0.087}, "As": {"a": 0.098, "b": 0.089, "c": 0.089}, "P": {"a": 0.087, "b": 0.087, "c": 0.089}}}, "structure": {"cell": {"a": 12.021, "b": 5.885, "c": 5.848, "beta": 118.53}, "sites": [["Mg", "4c", 0.1212, 0, 0.8647], ["Si", "4c", 0.123, 0.4879, 0.3784], ["As", "2a", 0, 0.7034, 0], ["As", "4c", 0.2501, 0.7409, 0.7149], ["P", "2b", 0, 0.2853, 0.5]], "relaxed_in": "r²SCAN", "starting_structure": "a calculated one from the Open Quantum Materials Database"}, "ground_state": {"method": "r²SCAN", "program": "dft", "energy_above_hull_meV_per_atom": 2, "magnetic_order": "none"}, "notes_on_the_results": {"notes": ["For the interpolation, each force constant, apart from the dipoles' part, which is summed by Ewald's method, is shared among its pair's periodic images, with weights that fall as the seventh power of their distance, and the shares are then adjusted to meet Born and Huang's conditions of rotational invariance and zero stress. That leaves the modes at the superlattice's own wavevectors as they were calculated.", "The zone's boundary is listed only where a wave doubles the cell. The softest mode there has 77% of its kinetic energy on As, 12% on Si and 11% on Mg. As moves furthest.", "The dispersion's lines are in the reciprocal axes of the conventional cell, and run from Γ up to the wave that doubles the primitive cell. A point with * is interpolated, which is least sure for the lowest branches, and can make a real mode imaginary, or an imaginary one real. At ζ = 0 the longitudinal modes have their shift for that direction."]}, "run_times": {"this_property": ["r²SCAN single point, 27 runs (8 atoms, 128 k-points): 13 to 27 s each on 4 vCPUs (AMD EPYC), summing to 7.5 min.", "r²SCAN single point, 87 runs (16 atoms, 64 k-points): 9 to 17 s each on 16 vCPUs (AMD EPYC), summing to 19 min.", "r²SCAN DFPT permittivity and Born charges with their ground state (8 atoms, 75 k-points, further k-points of its own for the field's response): 29 s on 16 vCPUs (AMD EPYC).", "phonopy, phonon spectrum and thermal properties from given force constants (8 atoms): 4 s on 4 vCPUs (AMD EPYC).", "phonopy, phonon spectrum and thermal properties from given force constants (8 atoms): 18 s on 1 vCPU (Intel Xeon).", "phonopy, phonon density of states from given force constants (8 atoms): 7 s on 1 vCPU (Intel Xeon).", "phonopy, phonon dispersion from given force constants (8 atoms): 1 s on 1 vCPU (Intel Xeon).", "Together these used 5.8 vCPU-hours."]}}